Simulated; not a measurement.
{"formula": "EuSn", "space_group": "Cmcm", "property": "plasma frequency and Fermi velocity", "method": {"name": "r²SCAN", "program": "The DFT code and BoltzTraP2 26.3.1", "known_error": "In our tests on 28 metals, its plasma frequencies missed the measured ones by 13% in the median and were mostly too high, most of all in the magnets Fe and FeSn, at 1.7 and 2.6 times the measured."}, "notes": ["BoltzTraP2 interpolated the bands from 268 irreducible k-points. The sums over the Fermi surface are at 300 K, without spin–orbit coupling. The plasma frequency is Drude's, unscreened. All electrons are taken to have one mean free path λ, which isn't calculated. Correlations that make electrons heavier are left out.", "These are the figures of the magnetic order that is given, and can change much with that order.", "The remaining notes are on the crystal's structure and ground state.", "r²SCAN puts Eu's filled 4f levels too high, which narrows the gap of a compound of divalent Eu or closes it, and its volume can be 5% too small.", "r²SCAN can choose the wrong magnetic order in a metal."], "caution": "The crystal's structure or ground state is in some doubt; see the notes after the results.", "structure": {"cell": {"a": 4.908, "b": 11.827, "c": 4.443}, "sites": [["Eu", "4c", 0, 0.1352, 0.25], ["Sn", "4c", 0, 0.4185, 0.25]], "relaxed_in": "r²SCAN", "starting_structure": "a calculated one from the Materials Project"}, "values": {"plasma_frequency_eV": 2.44, "rms_fermi_velocity_1e5_m_per_s": 3.32, "resistivity_times_mean_free_path_1e-16_ohm_m2": 30.6, "lowest_plasma_frequency_eV": 1.86, "highest_plasma_frequency_eV": 2.85, "resistivity_times_mean_free_path_along_best_axis_1e-16_ohm_m2": 21.7, "resistivity_times_mean_free_path_along_worst_axis_1e-16_ohm_m2": 42.7, "spin_polarisation_of_current_percent": 25}, "ground_state": {"method": "r²SCAN", "program": "dft", "energy_above_hull_meV_per_atom": 0, "magnetic_order": "ferromagnetic"}, "notes_on_the_results": {"notes": ["The plasma frequency is 2.85 eV along c, 2.50 along a and 1.86 along b, with a root mean square of 2.44.", "The resistivity times λ is 21.7 × 10⁻¹⁶ Ω m² along c, 35.1 along a and 42.7 along b, with a harmonic mean of 30.6.", "The mean plasma frequency is 1.93 eV for the majority spin and 1.49 eV for the minority spin, which add in squares. In these sums the two spins have 0.60 and 0.07 states per eV and atom, with root-mean-square velocities of 2.76 and 6.46 × 10⁵ m/s. With one relaxation time, the current's spin polarisation is 25%, in favour of the majority spin.", "The remaining notes are on the crystal's structure and ground state.", "Spin–orbit coupling takes the ground state's density of states at the Fermi level from 0.68 to 1.29 per eV per atom. So large a change may come from a sharp peak, and is then unreliable."]}, "run_times": {"this_property": ["r²SCAN single point with band energies, 3 runs (4 atoms, 1,600 k-points, spin-polarised): from 21 s (bands at 268 k-points) to 23 s (bands at 106 k-points) on 16 vCPUs (AMD EPYC), summing to 66 s.", "BoltzTraP2, band interpolation and Boltzmann transport, 2 runs (4 atoms, 19 bands): 11 s (268 irreducible k-points) and 13 s (106 irreducible k-points) on 4 vCPUs (AMD EPYC).", "Together these used 19 vCPU-minutes."]}}